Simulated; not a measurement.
{"formula": "CaTi2O4", "space_group": "Cmcm", "property": "a calculation that gave no result", "of": {"calculation": "a core-hole calculation", "settings": {"element": "O", "functional": "r2scan+u"}}, "method": {"name": "a core-hole calculation in r²SCAN+U, for the crystal as relaxed in r²SCAN+U (U = 1.4 eV on Ti)", "program": "dft"}, "notes": ["The remaining notes are on the crystal's structure and ground state.", "r²SCAN+U can choose the wrong magnetic order, or give one to a crystal that really has none.", "A U can give moments to a compound with one d electron that really has none, as it does the metal SrVO₃, and VO₂, whose ions really pair."], "caution": "The crystal's structure or ground state is in some doubt; see the notes after the results.", "structure": {"cell": {"a": 3.094, "b": 10.025, "c": 9.986}, "sites": [["Ca", "4c", 0, 0.1142, 0.25], ["Ti", "8f", 0, 0.368, 0.0678], ["O", "4a", 0, 0, 0], ["O", "4c", 0, 0.4408, 0.25], ["O", "8f", 0, 0.2722, 0.6072]], "relaxed_in": "r²SCAN+U (U = 1.4 eV on Ti)", "starting_structure": "a measured one from the Crystallography Open Database"}, "ground_state": {"method": "r²SCAN+U", "program": "dft", "energy_above_hull_meV_per_atom": 0, "magnetic_order": "antiferromagnetic"}, "notes_on_the_results": {"notes": ["The DFT code gave no binding energy, since with the hole the supercell's moments or occupations changed by more than it allows for a hole.", "The remaining notes are on the crystal's structure and ground state.", "Only estimates put some other structures of this formula higher, so one may still be lower. They rest on stored DFT results in the DFT code's r²SCAN+U+rVV10, shifted by a fit to the scale of the DFT code's r²SCAN+U. Only the shift depends on structures that a learned potential relaxed.", "The lowest calculated mixture of competing phases rests on the fitted energy of Ti, with which that metal's compounds are usually off by 0.1 eV for each of its atoms, and seldom by over 0.3. Alloys and other metal-rich compounds of Ti are left out in r²SCAN+U, and one of them might lower the mixture."]}, "run_times": {"this_calculation": ["r²SCAN+U single point (28 atoms, 36 k-points, spin-polarised): 9 s on 16 vCPUs (AMD EPYC).", "PBEsol+U DFPT permittivity and Born charges with their ground state (28 atoms, 60 k-points, 144-point k-mesh for the field's response in a reduced basis, spin-polarised): 7.1 min on 16 vCPUs (AMD EPYC).", "pydefect, image-charge correction: 1 s on 4 vCPUs (AMD EPYC).", "r²SCAN+U ΔSCF core-level binding energy from a ground state and a core-hole run (84 atoms, 12 k-points, spin-polarised): 3.1 min on 16 vCPUs (AMD EPYC).", "r²SCAN+U ΔSCF core-level binding energy from a ground state and a core-hole run, with its final state rejected (84 atoms, 12 k-points, spin-polarised): 8.9 min on 16 vCPUs (AMD EPYC).", "Together these used 5.1 vCPU-hours."]}}